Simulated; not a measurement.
{"formula": "Sr2Pd3AlSi4", "space_group": "P-4m2", "property": "orbital make-up of the electronic states", "method": {"name": "r²SCAN, with Löwdin's projections of the states", "program": "our DFT code", "known_error": "In our tests on 61 crystals, our DFT code and VASP agreed within 0.05 eV on a centre and 1 point on a share nine times in ten, but another choice of orbitals often changes a share by 10 to 60% of itself, and typically moves a centre by 0.1 eV, or by 0.3 for an early metal's d and 0.7 for a metal's p."}, "notes": ["Our DFT code projects the states on free atoms' orbitals, made orthogonal by Löwdin's method, and our own script averages over energy, so counts and shares are approximate.", "A shell's centre is the mean energy of the middle 80% of its filled states, over all its element's atoms, and its marks are the means around their 10% and 90% points. Its count includes its share of the bonds, so a formally empty shell has one too.", "Energies are from the Fermi level, and states are counted down to −12 eV, or −17 for Al 3p and Si 3p. A shell may have gaps between its marks, so its centre is a mean and needn't be a level. Weight in a distant band can pull a mark far out, and the centre too.", "Densities of states are of both spins, and are converged to about 5%, except beside narrow peaks and in dips. Those at the Fermi level are averaged over about 0.1 eV, so beside a steep edge they take in its tail.", "The rest of the states lies in shells that aren't named, such as most elements' outer s, or in no orbital, as between the atoms. Most metals' empty p shells aren't projected on, so their neighbours' counts and shares take in part of that weight.", "The empty d shell of Sr is projected on for the shares, and not for the counts.", "The d shell of Sr is wide enough to take in part of the neighbours' states, so its weight at the Fermi level can be too high."], "values": {"filled_shells": {"Pd 4d": {"electrons_per_atom": 9.3, "centre_eV": -3.9, "lower_mark_eV": -5.6, "upper_mark_eV": -2.0}, "Al 3p": {"electrons_per_atom": 2.2, "centre_eV": -4.08, "lower_mark_eV": -8.6, "upper_mark_eV": -1.0}, "Si 3p": {"electrons_per_atom": 3.1, "centre_eV": -3.08, "lower_mark_eV": -6.2, "upper_mark_eV": -0.5}}, "states_at_the_fermi_level_per_eV_per_atom": 0.34, "mean_states_per_eV_per_atom_in_ranges_from_the_fermi_level": {"−1.5 to 0 eV": 0.47, "−0.3 to 0 eV": 0.37, "0 to 0.3 eV": 0.32, "0 to 1.5 eV": 0.29}, "shares_at_the_fermi_level_percent": {"Si 3p": 48, "Sr 4d": 19, "Pd 4d": 18, "Al 3p": 4, "the rest": 12}, "states_at_the_fermi_level_per_eV_per_atom_of_its_element": {"Sr 4d": 0.32, "Pd 4d": 0.21, "Al 3p": 0.13, "Si 3p": 0.41}}, "structure": {"cell": {"a": 4.217, "c": 10.494}, "sites": [["Sr", "2g", 0, 0.5, 0.2549], ["Pd", "1a", 0, 0, 0], ["Pd", "2g", 0, 0.5, 0.6204], ["Al", "1b", 0.5, 0.5, 0], ["Si", "1c", 0.5, 0.5, 0.5], ["Si", "1d", 0, 0, 0.5], ["Si", "2g", 0, 0.5, 0.8612]], "relaxed_in": "r²SCAN", "starting_structure": "a calculated one from the Alexandria database"}, "ground_state": {"method": "r²SCAN", "program": "our DFT code", "energy_above_hull_meV_per_atom": 51, "magnetic_order": "none"}, "notes_on_the_results": {"notes": ["Within 1.5 eV of the Fermi level the density of states, per eV and atom and averaged over about 0.1 eV, is highest (0.59) at −0.85 eV. Within 1.5 eV of the Fermi level it is lowest (0.24) at +1.40 eV."]}, "run_times": {"this_property": ["Our DFT code, r²SCAN single point with density of states, 2 runs (10 atoms, 324 k-points, 1,792-point k-mesh for the density of states): 26 to 29 s each on 16 vCPUs (AMD EPYC).", "Of these, the runs added for the analysis of the shells (methods run: r²SCAN) used 7.7 vCPU-minutes.", "Of these, the runs added for the analysis of the Fermi level (methods run: r²SCAN) used 6.9 vCPU-minutes.", "A calculation may also rest on runs that weren't added for it."]}}